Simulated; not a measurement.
{"formula": "Lu", "space_group": "P6_3/mmc", "property": "sound speeds, the Debye temperature, and rough estimates of the thermal conductivity", "method": {"name": "Christoffel's equation for sound, starting from the crystal as relaxed in revPBE", "program": "dft", "run_in": "revPBE", "by_quantity": ["Debye temperature, longitudinal speed of sound, transverse speed of sound: revPBE, from the elastic constants"], "in_general": "The elastic constants, from strained cells in the ground state's own method, give the speeds and the Debye temperature. Cahill's model gives the conductivity of a glass, and Slack's formula a rough one for the crystal, with no scattering calculated and the anharmonicity guessed from Poisson's ratio. In our test on 51 measured crystals, with r²SCAN's elastic constants, Slack's was typically off by a factor of 2.6, either way. The ground state's own program gives the stresses. Our own scripts fit the elastic constants to them, and apply the published formulas."}, "values": {"longitudinal_sound_speed_of_a_polycrystal_in_km/s": 2.94, "shear_sound_speed_of_a_polycrystal_in_km/s": 1.76, "Debye_mean_of_the_sound_speeds_in_km/s": 1.94, "highest_sound_speed_in_any_direction_in_km/s": 3.01, "lowest_sound_speed_in_any_direction_in_km/s": 1.7, "acoustic_impedance_of_a_polycrystal_in_MRayl": 28.4, "Debye_temperature_from_the_elastic_constants_in_K": 186, "least_lattice_thermal_conductivity_at_300_K_by_Cahill's_model_in_W/(m_K)": 0.36, "lattice_thermal_conductivity_at_300_K_by_Slack's_formula_in_W/(m_K)": null}, "structure": {"cell": {"a": 3.543, "c": 5.531}, "sites": [["Lu", "2c", "1/3", "2/3", 0.25]], "relaxed_in": "revPBE", "starting_structure": "a measured one from the Crystallography Open Database"}, "notes_on_the_results": {"notes": ["Sound, from the elastic constants by the DFT code's revPBE: in a polycrystal 2.94 km/s lengthwise and 1.76 in shear, from a bulk modulus of 43.9 GPa, a shear modulus of 29.8 GPa and a density of 9.66 g/cm³. Its acoustic impedance is 28.4 MRayl.", "The three waves' speeds in km/s are 2.99, 1.74 and 1.70 along a; 3.01, 1.70 and 1.70 along c. Over all directions they range from 1.70 to 3.01.", "Debye temperature: 186 K, from a mean speed of 1.94 km/s, which is over the single crystal's directions and weights the slowest waves most.", "Cahill's model gives 0.36 W/(m K) at 300 K for the conductivity that its lattice would have as a glass, which is roughly the least that it could have.", "In revPBE it is a metal, whose electrons carry and scatter heat, so Slack's estimate is left out."]}, "run_times": {"this_calculation": ["revPBE relaxation in a fixed cell for the elastic constants, 2 runs (2 atoms, 7,935 k-points, 1 step): 6 to 7 s each on 4 vCPUs (AMD EPYC).", "revPBE relaxation in a fixed cell for the elastic constants, 2 runs (2 atoms, 7,935 k-points, 3 steps): 31 to 54 s each on 16 vCPUs (AMD EPYC).", "Together these used 24 vCPU-minutes."]}}